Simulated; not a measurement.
{"material": "amorphous Al₀.₈La₀.₂O₁.₅ on Ge", "family": "amorphous insulators on silicon, germanium and other cubic channels", "design": {"channel": "Ge", "host": "Al", "guest": "La", "share": 0.2, "nitrogen": 0}, "what": "one periodic stack of amorphous Al₀.₈La₀.₂O₁.₅ and Ge(001), with two interfaces", "formula": "Al45La11Ge88O100", "method": "A stack is periodic, with two abrupt interfaces on Ge(001), and has no native oxide, interlayer, hydrogen or fixed charge. The insulator has just enough extra anions to take the electrons of the faces' cut bonds. The insulator was melted and quenched between the faces by the learned potential PET-MAD, with every mass set to 25 u, under restraints that keep the channel whole, its back bonds free of anions, the anions apart and the film unpolarised. Then r²SCAN relaxed it for up to about eight steps at one k-point, with the channel's inner planes held, and lined up the two sides by the potentials at their atoms. The insulator's edges are medians over 6 cells of the glass alone, which PET-MAD quenched and r²SCAN relaxed. They are from PBE0 with 1/ε∞ of exact exchange, in one snapshot of PET-MAD's zero-point and 300 K vibrations. The channel's edges are HSE06's at r²SCAN's lattice, with the valence edge raised as spin–orbit coupling raises r²SCAN's. The code is our DFT code, but for the channel's lattice and spin–orbit shift and the glass's ε∞, which are VASP's.", "check_against_measurements": {"summary": "This method failed its check, against internal photoemission from one group on 12 channels and photoemission from seven groups on silicon. Between channels, a change in the insulator's conduction edge over the channel's valence edge was 0.68 eV off (root mean square), where 0.5 was allowed and predicting no change gives 0.70. A change of insulator was 0.69 eV off for electrons, against 0.64, and 0.87 for holes, against 0.92. Without silica, both were about twice as far off as predicting no change. Against internal photoemission, the conduction edges of insulators other than silica lay 0.5 eV too low on silicon, on average, and 0.5 eV too high on germanium. Barriers for holes were 0.7 eV too high on average, and Al₂O₃'s and HfO₂'s on silicon 0.9 to 2.3 eV too high. Nine of the alloy channels weren't compared, SiGe among them. The channel's gap, which the barrier for electrons subtracts, is unchecked, as are the density, the permittivity and the bonds.", "properties": {}}, "caveats": ["The potential feels no long-range field, and it sets where the ions near the interface end up, and so the interface's dipole. Melting eight pairs again in r²SCAN moved their mean barriers by up to 0.7 eV, and the standard errors leave that out.", "A stack has a gap if r²SCAN gives it over 0.3 eV at its one k-point. The others are averaged in, and the mean is unsound if they are the majority.", "By our own rule, a cell is partly crystallised if its cations' strongest Bragg peak is over half a perfect crystal's. Glassy ones have 0.15 to 0.4 of it, and some lie between.", "The hybrid's gaps of these glasses can miss those of real films by about 2 eV either way. Silica's is 9.9 eV against a measured 8.9 (Afanas'ev and Stesmans, 2000)."], "against_photoemission": "This very pair wasn't compared. In the check's Al₂O₃ on Ge, the insulator's conduction edge over the channel's valence edge is 0.58 eV above one group's measured value, and the barrier for holes is 0.48 eV above what follows from that group's gap of the insulator. This design may miss by another amount.", "this_stack": {"electron_barrier_ev": 2.772, "hole_barrier_ev": 3.335, "r2scan_gap_at_one_k_point_ev": 0.073}, "mean_of_all_stacks": {"electron_barrier_ev": 2.862, "hole_barrier_ev": 3.245, "percent_with_a_gap": 90.0}, "partly_crystallised": false, "strongest_bragg_peak_of_the_cations": 0.153, "mean_atom_of_the_channel_faces": {"bonds_to_insulator_anions": 1.938, "bonds_to_insulator_cations": 0.062, "bonds_along_the_face": 0.125, "share_with_under_four_bonds": 0.0}, "largest_force_left_ev_angstrom": 0.09, "quench_ps": 13.8, "structure_from_learned_potential": {"lattice_angstrom": [[11.361, 0.0, 0.0], [0.0, 11.361, 0.0], [0.0, 0.0, 32.315]], "sites_fractional": [["Ge", 0.0305, 0.0315, 0.4395], ["Ge", 0.2421, 0.2396, 0.436], ["Ge", 0.0237, 0.5178, 0.4387], ["Ge", 0.2371, 0.7307, 0.4445], ["Ge", 0.5429, 0.0184, 0.4417], ["Ge", 0.7468, 0.249, 0.4389], ["Ge", 0.5335, 0.546, 0.4443], ["Ge", 0.7618, 0.7393, 0.4403], ["Ge", 0.1335, 0.3797, 0.3938], ["Ge", 0.3885, 0.1232, 0.3987], ["Ge", 0.1306, 0.8748, 0.3993], ["Ge", 0.3802, 0.6307, 0.3981], ["Ge", 0.6277, 0.3904, 0.3993], ["Ge", 0.8854, 0.1343, 0.3955], ["Ge", 0.6439, 0.8771, 0.3966], ["Ge", 0.8847, 0.624, 0.3941], ["Ge", 0.0047, 0.2581, 0.351], ["Ge", 0.2562, 0.0003, 0.3543], ["Ge", 0.0046, 0.7561, 0.3525], ["Ge", 0.2585, 0.5059, 0.3521], ["Ge", 0.5051, 0.2566, 0.3542], ["Ge", 0.7587, 0.0066, 0.3521], ["Ge", 0.5044, 0.7568, 0.3537], ["Ge", 0.7539, 0.5023, 0.3521], ["Ge", 0.125, 0.125, 0.3076], ["Ge", 0.375, 0.375, 0.3076], ["Ge", 0.125, 0.625, 0.3076], ["Ge", 0.375, 0.875, 0.3076], ["Ge", 0.625, 0.125, 0.3076], ["Ge", 0.875, 0.375, 0.3076], ["Ge", 0.625, 0.625, 0.3076], ["Ge", 0.875, 0.875, 0.3076], ["Ge", 0.0, 0.0, 0.2637], ["Ge", 0.25, 0.25, 0.2637], ["Ge", 0.0, 0.5, 0.2637], ["Ge", 0.25, 0.75, 0.2637], ["Ge", 0.5, 0.0, 0.2637], ["Ge", 0.75, 0.25, 0.2637], ["Ge", 0.5, 0.5, 0.2637], ["Ge", 0.75, 0.75, 0.2637], ["Ge", 0.125, 0.375, 0.2197], ["Ge", 0.375, 0.125, 0.2197], ["Ge", 0.125, 0.875, 0.2197], ["Ge", 0.375, 0.625, 0.2197], ["Ge", 0.625, 0.375, 0.2197], ["Ge", 0.875, 0.125, 0.2197], ["Ge", 0.625, 0.875, 0.2197], ["Ge", 0.875, 0.625, 0.2197], ["Ge", 0.0, 0.25, 0.1758], ["Ge", 0.25, 0.0, 0.1758], ["Ge", 0.0, 0.75, 0.1758], ["Ge", 0.25, 0.5, 0.1758], ["Ge", 0.5, 0.25, 0.1758], ["Ge", 0.75, 0.0, 0.1758], ["Ge", 0.5, 0.75, 0.1758], ["Ge", 0.75, 0.5, 0.1758], ["Ge", 0.125, 0.125, 0.1318], ["Ge", 0.375, 0.375, 0.1318], ["Ge", 0.125, 0.625, 0.1318], ["Ge", 0.375, 0.875, 0.1318], ["Ge", 0.625, 0.125, 0.1318], ["Ge", 0.875, 0.375, 0.1318], ["Ge", 0.625, 0.625, 0.1318], ["Ge", 0.875, 0.875, 0.1318], ["Ge", 0.0012, 0.0009, 0.088], ["Ge", 0.254, 0.2477, 0.0858], ["Ge", 0.0025, 0.4935, 0.0881], ["Ge", 0.2533, 0.7489, 0.0871], ["Ge", 0.5045, 0.9959, 0.0858], ["Ge", 0.7502, 0.2487, 0.084], ["Ge", 0.499, 0.4983, 0.0901], ["Ge", 0.7492, 0.7536, 0.0902], ["Ge", 0.1355, 0.3831, 0.0426], ["Ge", 0.3855, 0.1256, 0.0404], ["Ge", 0.1253, 0.874, 0.0451], ["Ge", 0.3907, 0.6305, 0.0455], ["Ge", 0.6168, 0.3798, 0.0436], ["Ge", 0.888, 0.1261, 0.0402], ["Ge", 0.6526, 0.8907, 0.0432], ["Ge", 0.8654, 0.6155, 0.0501], ["Ge", 0.0352, 0.2387, 0.9972], ["Ge", 0.2415, 0.0078, 0.9998], ["Ge", 0.9817, 0.748, 0.0082], ["Ge", 0.2738, 0.5031, 0.0003], ["Ge", 0.4782, 0.2818, 0.9947], ["Ge", 0.8149, 0.9852, 0.9868], ["Ge", 0.5499, 0.7301, 0.0059], ["Ge", 0.705, 0.545, 0.0055], ["O", 0.1468, 0.6087, 0.6016], ["O", 0.8542, 0.9137, 0.6354], ["O", 0.9767, 0.0077, 0.4897], ["O", 0.2403, 0.1667, 0.6797], ["Al", 0.2194, 0.0025, 0.7997], ["Al", 0.9775, 0.8465, 0.8397], ["O", 0.5744, 0.5428, 0.6879], ["O", 0.0511, 0.8182, 0.5428], ["O", 0.0446, 0.8484, 0.8902], ["O", 0.1298, 0.6812, 0.7434], ["O", 0.0336, 0.7273, 0.9577], ["O", 0.2795, 0.8704, 0.7659], ["Al", 0.7556, 0.4369, 0.9181], ["O", 0.4594, 0.9632, 0.894], ["O", 0.2577, 0.6726, 0.8233], ["O", 0.3541, 0.9626, 0.5703], ["O", 0.7929, 0.3639, 0.6541], ["O", 0.0421, 0.2693, 0.795], ["Al", 0.9351, 0.352, 0.7682], ["O", 0.8527, 0.7838, 0.4816], ["O", 0.4381, 0.012, 0.7375], ["Al", 0.8961, 0.1129, 0.7247], ["O", 0.1824, 0.4649, 0.5383], ["O", 0.806, 0.3609, 0.7942], ["Al", 0.6013, 0.6078, 0.871], ["O", 0.0737, 0.8003, 0.6685], ["Al", 0.6615, 0.4681, 0.6503], ["O", 0.8379, 0.4894, 0.5533], ["O", 0.408, 0.243, 0.746], ["O", 0.8477, 0.8272, 0.8073], ["Al", 0.982, 0.137, 0.8231], ["Al", 0.5419, 0.5869, 0.7397], ["O", 0.8983, 0.4715, 0.8941], ["O", 0.5701, 0.3702, 0.8143], ["Al", 0.3962, 0.717, 0.8437], ["O", 0.8413, 0.9609, 0.5503], ["Al", 0.1161, 0.5132, 0.7264], ["La", 0.0123, 0.1223, 0.5662], ["O", 0.6984, 0.5944, 0.6242], ["O", 0.0079, 0.2214, 0.6416], ["O", 0.5268, 0.1853, 0.8657], ["O", 0.6942, 0.1222, 0.6167], ["La", 0.0191, 0.6107, 0.537], ["O", 0.9934, 0.2756, 0.9469], ["Al", 0.1387, 0.511, 0.6434], ["O", 0.2721, 0.315, 0.4807], ["Al", 0.3892, 0.8589, 0.9275], ["Al", 0.8689, 0.6132, 0.8688], ["O", 0.9825, 0.6683, 0.8371], ["O", 0.3292, 0.7576, 0.8924], ["O", 0.9875, 0.4933, 0.7564], ["Al", 0.2727, 0.3247, 0.8739], ["Al", 0.4765, 0.5486, 0.5424], ["O", 0.4167, 0.4308, 0.5715], ["Al", 0.6942, 0.4573, 0.8033], ["O", 0.8515, 0.827, 0.9879], ["O", 0.1188, 0.0183, 0.6183], ["O", 0.787, 0.4651, 0.9693], ["O", 0.6276, 0.8972, 0.6795], ["O", 0.0094, 0.0301, 0.6979], ["La", 0.1565, 0.6432, 0.8963], ["Al", 0.1929, 0.2729, 0.7811], ["O", 0.3164, 0.7867, 0.486], ["O", 0.3157, 0.7827, 0.6623], ["O", 0.9062, 0.0032, 0.8484], ["Al", 0.2718, 0.5114, 0.5784], ["Al", 0.9309, 0.8783, 0.5148], ["O", 0.1417, 0.3999, 0.8863], ["La", 0.1942, 0.8362, 0.6003], ["La", 0.6801, 0.1053, 0.5333], ["O", 0.6395, 0.6563, 0.4606], ["O", 0.0224, 0.292, 0.5281], ["O", 0.2097, 0.5745, 0.6858], ["Al", 0.7078, 0.9893, 0.6432], ["La", 0.4625, 0.8201, 0.5327], ["O", 0.7357, 0.5708, 0.8424], ["O", 0.9246, 0.267, 0.7207], ["O", 0.4694, 0.7957, 0.9667], ["O", 0.1419, 0.1311, 0.4545], ["O", 0.4963, 0.1856, 0.5499], ["Al", 0.8797, 0.3608, 0.5244], ["O", 0.1191, 0.6312, 0.4632], ["La", 0.5242, 0.7381, 0.655], ["Al", 0.366, 0.3866, 0.7294], ["O", 0.3636, 0.0525, 0.8224], ["O", 0.5259, 0.2576, 0.9454], ["Al", 0.485, 0.301, 0.5873], ["Al", 0.4355, 0.8653, 0.7593], ["O", 0.0277, 0.4579, 0.6761], ["Al", 0.4004, 0.0983, 0.8735], ["Al", 0.1951, 0.7297, 0.6922], ["Al", 0.7977, 0.8549, 0.5878], ["O", 0.2813, 0.179, 0.8941], ["O", 0.2716, 0.947, 0.9501], ["O", 0.1009, 0.8732, 0.8067], ["O", 0.4113, 0.3945, 0.8779], ["Al", 0.9393, 0.3325, 0.6709], ["O", 0.1259, 0.0823, 0.8349], ["O", 0.6106, 0.3544, 0.6134], ["O", 0.2235, 0.5687, 0.9564], ["O", 0.4938, 0.7375, 0.7326], ["O", 0.5443, 0.9675, 0.4937], ["O", 0.851, 0.8344, 0.7177], ["O", 0.384, 0.2088, 0.6138], ["Al", 0.4298, 0.4387, 0.8206], ["O", 0.7105, 0.3036, 0.8973], ["O", 0.8372, 0.7243, 0.9034], ["O", 0.2127, 0.1223, 0.7616], ["O", 0.3629, 0.643, 0.5654], ["O", 0.7744, 0.06, 0.6964], ["O", 0.6937, 0.0367, 0.9606], ["O", 0.8236, 0.252, 0.5673], ["O", 0.6743, 0.9689, 0.7687], ["O", 0.208, 0.3887, 0.742], ["Al", 0.1779, 0.316, 0.5237], ["Al", 0.5476, 0.3262, 0.8954], ["O", 0.8401, 0.7199, 0.5691], ["Al", 0.5561, 0.8896, 0.8566], ["O", 0.471, 0.5071, 0.491], ["O", 0.4774, 0.5839, 0.8376], ["O", 0.6795, 0.568, 0.7642], ["Al", 0.3304, 0.1204, 0.7253], ["O", 0.3888, 0.3769, 0.6778], ["O", 0.9545, 0.2158, 0.8714], ["O", 0.1334, 0.1162, 0.9827], ["Al", 0.1004, 0.1078, 0.6616], ["La", 0.8726, 0.6703, 0.7664], ["La", 0.7555, 0.1102, 0.8981], ["O", 0.8826, 0.089, 0.7791], ["O", 0.9477, 0.4729, 0.4833], ["O", 0.3554, 0.3757, 0.9865], ["O", 0.6004, 0.6339, 0.5508], ["O", 0.6487, 0.8882, 0.5991], ["O", 0.6687, 0.9898, 0.8453], ["O", 0.9156, 0.9827, 0.9404], ["Al", 0.7431, 0.2663, 0.6134], ["Al", 0.3535, 0.1186, 0.568], ["O", 0.4697, 0.834, 0.8138], ["O", 0.6465, 0.1338, 0.4557], ["O", 0.7826, 0.2794, 0.4909], ["Al", 0.7228, 0.9283, 0.7205], ["Al", 0.187, 0.7581, 0.7866], ["La", 0.0991, 0.0586, 0.9058], ["Al", 0.2999, 0.2901, 0.6484], ["Al", 0.9997, 0.3468, 0.8969], ["Al", 0.931, 0.8204, 0.929], ["O", 0.6133, 0.4962, 0.9078], ["O", 0.5687, 0.7536, 0.8798], ["O", 0.2933, 0.3364, 0.8176], ["O", 0.2197, 0.1858, 0.5522], ["Al", 0.741, 0.601, 0.5718], ["O", 0.4313, 0.492, 0.7623], ["La", 0.541, 0.1464, 0.7919], ["Al", 0.9504, 0.8885, 0.6786], ["Al", 0.7901, 0.9713, 0.8076], ["O", 0.2214, 0.4001, 0.62]]}, "structure_after_r2scan": {"lattice_angstrom": [[11.361, 0.0, 0.0], [0.0, 11.361, 0.0], [0.0, 0.0, 32.315]], "sites_fractional": [["Ge", 0.0221, 0.0267, 0.4377], ["Ge", 0.2338, 0.238, 0.4361], ["Ge", 0.0161, 0.516, 0.4386], ["Ge", 0.2306, 0.7263, 0.4439], ["Ge", 0.533, 0.0125, 0.4411], ["Ge", 0.7351, 0.2414, 0.4386], ["Ge", 0.5244, 0.5392, 0.4434], ["Ge", 0.7542, 0.7325, 0.439], ["Ge", 0.1275, 0.3785, 0.3936], ["Ge", 0.3823, 0.1225, 0.3988], ["Ge", 0.1261, 0.8713, 0.3984], ["Ge", 0.3746, 0.6281, 0.3971], ["Ge", 0.6216, 0.385, 0.3985], ["Ge", 0.8775, 0.132, 0.395], ["Ge", 0.6362, 0.8729, 0.3964], ["Ge", 0.8808, 0.6216, 0.3928], ["Ge", 0.0008, 0.2546, 0.3511], ["Ge", 0.2527, 0.9982, 0.3542], ["Ge", 0.0022, 0.7533, 0.3518], ["Ge", 0.2546, 0.5028, 0.3517], ["Ge", 0.5012, 0.2527, 0.3538], ["Ge", 0.7537, 0.0024, 0.3521], ["Ge", 0.501, 0.753, 0.3531], ["Ge", 0.7499, 0.4985, 0.352], ["Ge", 0.125, 0.125, 0.3076], ["Ge", 0.375, 0.375, 0.3076], ["Ge", 0.125, 0.625, 0.3076], ["Ge", 0.375, 0.875, 0.3076], ["Ge", 0.625, 0.125, 0.3076], ["Ge", 0.875, 0.375, 0.3076], ["Ge", 0.625, 0.625, 0.3076], ["Ge", 0.875, 0.875, 0.3076], ["Ge", 0.0, 0.0, 0.2637], ["Ge", 0.25, 0.25, 0.2637], ["Ge", 0.0, 0.5, 0.2637], ["Ge", 0.25, 0.75, 0.2637], ["Ge", 0.5, 0.0, 0.2637], ["Ge", 0.75, 0.25, 0.2637], ["Ge", 0.5, 0.5, 0.2637], ["Ge", 0.75, 0.75, 0.2637], ["Ge", 0.125, 0.375, 0.2197], ["Ge", 0.375, 0.125, 0.2197], ["Ge", 0.125, 0.875, 0.2197], ["Ge", 0.375, 0.625, 0.2197], ["Ge", 0.625, 0.375, 0.2197], ["Ge", 0.875, 0.125, 0.2197], ["Ge", 0.625, 0.875, 0.2197], ["Ge", 0.875, 0.625, 0.2197], ["Ge", 0.0, 0.25, 0.1758], ["Ge", 0.25, 0.0, 0.1758], ["Ge", 0.0, 0.75, 0.1758], ["Ge", 0.25, 0.5, 0.1758], ["Ge", 0.5, 0.25, 0.1758], ["Ge", 0.75, 0.0, 0.1758], ["Ge", 0.5, 0.75, 0.1758], ["Ge", 0.75, 0.5, 0.1758], ["Ge", 0.125, 0.125, 0.1318], ["Ge", 0.375, 0.375, 0.1318], ["Ge", 0.125, 0.625, 0.1318], ["Ge", 0.375, 0.875, 0.1318], ["Ge", 0.625, 0.125, 0.1318], ["Ge", 0.875, 0.375, 0.1318], ["Ge", 0.625, 0.625, 0.1318], ["Ge", 0.875, 0.875, 0.1318], ["Ge", 0.9989, 0.0019, 0.0879], ["Ge", 0.252, 0.2476, 0.0858], ["Ge", 0.0006, 0.4941, 0.0881], ["Ge", 0.251, 0.7499, 0.0876], ["Ge", 0.5019, 0.9988, 0.0856], ["Ge", 0.7476, 0.2493, 0.0846], ["Ge", 0.4968, 0.4988, 0.09], ["Ge", 0.7499, 0.752, 0.09], ["Ge", 0.1291, 0.3792, 0.0421], ["Ge", 0.3792, 0.1245, 0.0389], ["Ge", 0.1201, 0.872, 0.0447], ["Ge", 0.3824, 0.6277, 0.0453], ["Ge", 0.6132, 0.3781, 0.0433], ["Ge", 0.8785, 0.1227, 0.0401], ["Ge", 0.6426, 0.8834, 0.0434], ["Ge", 0.8601, 0.6102, 0.0486], ["Ge", 0.0238, 0.2354, 0.9975], ["Ge", 0.2303, 0.0077, 0.9994], ["Ge", 0.9747, 0.7468, 0.0086], ["Ge", 0.2654, 0.4988, 0.0004], ["Ge", 0.4706, 0.2817, 0.9943], ["Ge", 0.7941, 0.9807, 0.989], ["Ge", 0.5375, 0.7279, 0.0053], ["Ge", 0.6953, 0.544, 0.0044], ["O", 0.122, 0.6064, 0.6015], ["O", 0.8278, 0.9117, 0.6335], ["O", 0.9687, 0.0024, 0.4875], ["O", 0.2131, 0.1632, 0.6796], ["Al", 0.1899, 0.998, 0.8002], ["Al", 0.9504, 0.8434, 0.8401], ["O", 0.5505, 0.5395, 0.6889], ["O", 0.0316, 0.8129, 0.5426], ["O", 0.0194, 0.8487, 0.8901], ["O", 0.0989, 0.6759, 0.7443], ["O", 0.0203, 0.7272, 0.957], ["O", 0.2506, 0.8612, 0.7645], ["Al", 0.7318, 0.4307, 0.9156], ["O", 0.4374, 0.9581, 0.8933], ["O", 0.2311, 0.6691, 0.8237], ["O", 0.3279, 0.9608, 0.5712], ["O", 0.7669, 0.365, 0.6533], ["O", 0.0137, 0.2643, 0.7944], ["Al", 0.9073, 0.3465, 0.7677], ["O", 0.8439, 0.7769, 0.4806], ["O", 0.4097, 0.0051, 0.7368], ["Al", 0.866, 0.1086, 0.7243], ["O", 0.157, 0.4635, 0.5378], ["O", 0.7778, 0.3538, 0.7931], ["Al", 0.5766, 0.6031, 0.8709], ["O", 0.0459, 0.7975, 0.6687], ["Al", 0.6338, 0.4658, 0.6501], ["O", 0.8108, 0.4903, 0.5504], ["O", 0.38, 0.2373, 0.7456], ["O", 0.822, 0.8255, 0.8063], ["Al", 0.9537, 0.1335, 0.8236], ["Al", 0.516, 0.5805, 0.7412], ["O", 0.8762, 0.4667, 0.8927], ["O", 0.5435, 0.3654, 0.8143], ["Al", 0.3695, 0.7119, 0.8437], ["O", 0.8272, 0.9605, 0.5476], ["Al", 0.0888, 0.5095, 0.7272], ["La", 0.9872, 0.1222, 0.5673], ["O", 0.6638, 0.5901, 0.6218], ["O", 0.9809, 0.2191, 0.6411], ["O", 0.4987, 0.1801, 0.8651], ["O", 0.6711, 0.1233, 0.6155], ["La", 0.9927, 0.6086, 0.5374], ["O", 0.9798, 0.271, 0.9471], ["Al", 0.1135, 0.5093, 0.6438], ["O", 0.2504, 0.3138, 0.4815], ["Al", 0.3707, 0.8544, 0.9279], ["Al", 0.8462, 0.6103, 0.8692], ["O", 0.9564, 0.6678, 0.8367], ["O", 0.3088, 0.7521, 0.8932], ["O", 0.9578, 0.488, 0.7554], ["Al", 0.2482, 0.32, 0.8741], ["Al", 0.4502, 0.5472, 0.5403], ["O", 0.3909, 0.4287, 0.5694], ["Al", 0.6691, 0.4508, 0.8043], ["O", 0.8427, 0.8238, 0.988], ["O", 0.092, 0.017, 0.6184], ["O", 0.767, 0.4635, 0.9661], ["O", 0.6015, 0.8925, 0.6755], ["O", 0.9795, 0.0265, 0.6972], ["La", 0.1347, 0.6394, 0.8983], ["Al", 0.1648, 0.2671, 0.7816], ["O", 0.3108, 0.7818, 0.4846], ["O", 0.286, 0.7787, 0.6635], ["O", 0.8767, 0.0009, 0.848], ["Al", 0.2464, 0.51, 0.5782], ["Al", 0.918, 0.8771, 0.5131], ["O", 0.1186, 0.3973, 0.8861], ["La", 0.1683, 0.8335, 0.6023], ["La", 0.655, 0.1003, 0.5361], ["O", 0.6353, 0.6441, 0.4576], ["O", 0.9981, 0.2899, 0.5272], ["O", 0.1822, 0.5729, 0.6865], ["Al", 0.6827, 0.9894, 0.6415], ["La", 0.4459, 0.8224, 0.5359], ["O", 0.7124, 0.5653, 0.8429], ["O", 0.8946, 0.2625, 0.7198], ["O", 0.4563, 0.7955, 0.9666], ["O", 0.1339, 0.126, 0.4505], ["O", 0.4687, 0.1818, 0.5499], ["Al", 0.8555, 0.358, 0.5246], ["O", 0.1115, 0.6293, 0.4615], ["La", 0.4902, 0.7292, 0.6584], ["Al", 0.3377, 0.3811, 0.7301], ["O", 0.3341, 0.0446, 0.8226], ["O", 0.5158, 0.2511, 0.9447], ["Al", 0.4575, 0.2993, 0.5868], ["Al", 0.4062, 0.8604, 0.7599], ["O", 0.0012, 0.4549, 0.6753], ["Al", 0.3736, 0.0915, 0.8734], ["Al", 0.1653, 0.7277, 0.6942], ["Al", 0.7753, 0.8571, 0.5851], ["O", 0.2568, 0.1744, 0.894], ["O", 0.2551, 0.9442, 0.9499], ["O", 0.0741, 0.8712, 0.8067], ["O", 0.3868, 0.3889, 0.8775], ["Al", 0.9124, 0.3303, 0.6709], ["O", 0.0979, 0.0801, 0.8347], ["O", 0.5835, 0.3522, 0.6127], ["O", 0.2102, 0.5646, 0.9568], ["O", 0.4685, 0.7318, 0.7331], ["O", 0.5274, 0.963, 0.4929], ["O", 0.8197, 0.8292, 0.7157], ["O", 0.3561, 0.2086, 0.6136], ["Al", 0.4034, 0.4339, 0.8211], ["O", 0.6888, 0.2979, 0.8938], ["O", 0.8177, 0.7207, 0.9044], ["O", 0.1847, 0.1167, 0.7613], ["O", 0.3383, 0.6409, 0.5644], ["O", 0.7459, 0.0554, 0.6946], ["O", 0.671, 0.03, 0.9626], ["O", 0.7979, 0.2536, 0.5668], ["O", 0.6467, 0.9646, 0.7671], ["O", 0.1797, 0.3833, 0.742], ["Al", 0.1535, 0.3143, 0.5238], ["Al", 0.5245, 0.3213, 0.8944], ["O", 0.8123, 0.7185, 0.5685], ["Al", 0.5316, 0.8843, 0.8558], ["O", 0.4552, 0.5004, 0.4889], ["O", 0.452, 0.5797, 0.8376], ["O", 0.6526, 0.5618, 0.7654], ["Al", 0.3029, 0.1143, 0.7256], ["O", 0.3624, 0.3755, 0.6783], ["O", 0.9302, 0.2121, 0.8721], ["O", 0.1217, 0.1146, 0.9825], ["Al", 0.0723, 0.1057, 0.6621], ["La", 0.8438, 0.6662, 0.7664], ["La", 0.7273, 0.1025, 0.8992], ["O", 0.8538, 0.0855, 0.7785], ["O", 0.9325, 0.4735, 0.4814], ["O", 0.3534, 0.3795, 0.9836], ["O", 0.5745, 0.6345, 0.5473], ["O", 0.6274, 0.9032, 0.5912], ["O", 0.641, 0.9871, 0.8437], ["O", 0.8907, 0.9823, 0.9407], ["Al", 0.7176, 0.2678, 0.6131], ["Al", 0.3265, 0.1163, 0.5688], ["O", 0.4427, 0.828, 0.8136], ["O", 0.6391, 0.1236, 0.4546], ["O", 0.7633, 0.278, 0.49], ["Al", 0.6919, 0.9238, 0.7186], ["Al", 0.1574, 0.7531, 0.7875], ["La", 0.0723, 0.0578, 0.9064], ["Al", 0.2735, 0.2885, 0.6492], ["Al", 0.9776, 0.3429, 0.8972], ["Al", 0.9101, 0.8187, 0.9304], ["O", 0.5878, 0.488, 0.9065], ["O", 0.55, 0.7496, 0.8791], ["O", 0.2667, 0.3313, 0.8175], ["O", 0.1939, 0.1831, 0.5516], ["Al", 0.7123, 0.6003, 0.5703], ["O", 0.4039, 0.4868, 0.7625], ["La", 0.514, 0.1424, 0.7923], ["Al", 0.9211, 0.8849, 0.678], ["Al", 0.7625, 0.9685, 0.8066], ["O", 0.1975, 0.3994, 0.6199]]}, "definitions": "The barrier for holes is the channel's valence edge less the insulator's, and that for electrons is the insulator's conduction edge less the channel's. By our own rule, the glass's valence edge passes over one filled level for every 20 anions, which in oxides usually puts it 0.2 to 0.7 eV under the highest, and with nitrogen can put it further. Its conduction edge passes over up to as many empty levels that are spread over fewer than ten atoms.", "run_times": ["r²SCAN and HSE06 on the channel's crystal in our DFT code (8 atoms): 44 s on 16 vCPUs (Intel Xeon).", "melt, quench and vibrations of the glass with PET-MAD, 6 runs (115 atoms): 1,783 to 2,730 s each on 4 vCPUs (AMD EPYC).", "r²SCAN relaxation of the glass in our DFT code, 6 runs (115 atoms): 101 to 402 s each on 16 vCPUs (AMD EPYC, Intel Xeon).", "levels of the glass in our DFT code, once with HSE06 and twice with dielectric-dependent PBE0, 6 runs (115 atoms): 206 to 384 s each on 16 vCPUs (AMD EPYC, Intel Xeon).", "melt and quench of the insulator on the channel with PET-MAD, 10 runs (244 atoms): 980 to 1,365 s each on 16 vCPUs (AMD EPYC).", "r²SCAN relaxation of the stack in our DFT code, 10 runs (244 atoms): 279 to 849 s each on 16 vCPUs (AMD EPYC, Intel Xeon)."]}